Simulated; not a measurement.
{"formula": "Cs2GeSe3", "space_group": "C2/m", "property": "relaxed structure and formation energy", "method": {"name": "r²SCAN+rVV10", "program": "dft", "known_error": "On compounds with a large volume per atom in our tests, it missed measured formation enthalpies by 0.06 eV per atom and volumes by 1.7% on average. Its competing phases and elements may have used any of our builds. Put on one zero, their energies agreed within 0.13 meV per atom in nine of ten, but about one magnetic run in fifty ended in another state."}, "notes": ["A learned potential took the relaxation's first steps, and DFT finished it. No distortion of lower symmetry was looked for, except any that an order of spins or orbitals brings, so the crystal may be unstable against one.", "The hull is built from a list of measured and predicted phases of these elements, in the same method. Most of those were relaxed by a learned potential and then loosely by DFT, which in a few left the potential's cell as it was.", "A label such as Cs1 counts that element's sites, in the structure's order.", "The formation energy is relative to bcc Cs, diamond Ge and trigonal Se.", "The gap in r²SCAN+rVV10 is typically 20 to 30% too narrow, by our tests."], "caution": "Some of these results are doubtful; see the notes after them.", "structure": {"cell": {"a": 14.068, "b": 7.383, "c": 10.244, "beta": 123.53}, "sites": [["Cs", "4i", 0.0847, 0, 0.3615], ["Cs", "4i", 0.2991, 0, 0.1782], ["Ge", "4i", 0.3844, 0, 0.8168], ["Se", "4g", 0, 0.2582, 0], ["Se", "4i", 0.2053, 0, 0.7722], ["Se", "4i", 0.3941, 0, 0.6001]], "relaxed_in": "r²SCAN+rVV10", "before_relaxation": {"source": "a calculated one from the Materials Project", "space_group": "C2/m", "cell": {"a": 14.438, "b": 7.506, "c": 10.473, "beta": 124.59}, "sites": [["Cs", "4i", 0.0834, 0, 0.3624], ["Cs", "4i", 0.3037, 0, 0.1802], ["Ge", "4i", 0.384, 0, 0.8189], ["Se", "4g", 0, 0.2618, 0], ["Se", "4i", 0.2083, 0, 0.7747], ["Se", "4i", 0.3905, 0, 0.6044]]}}, "values": {"formation_energy_eV_per_atom": -1.071, "energy_above_hull_meV_per_atom": 0, "cohesive_energy_eV_per_atom": 3.36, "band_gap_eV": 2.03, "gap_is_direct": false, "least_direct_gap_eV": 2.16, "density_g_per_cm3": 4.31, "volume_Å3_per_atom": 36.96, "magnetic_order": "none", "dimensions_of_bonding": 3, "is_polar": false, "nearest_neighbours_Å": {"Ge–Se": 2.3, "Cs–Se": 3.51}, "neighbours": {"Cs1": "7 Se at 3.51 to 3.73 Å", "Cs2": "7 Se at 3.60 to 4.02 Å [2 more Se at 4.50 Å]", "Ge": "4 Se (2 at 2.30 and 2 at 2.45 Å) [GeSe₄ tetrahedron, angles 94 to 117°]", "Se1": "2 Ge at 2.45 Å (86° apart) and 4 Cs (2 at 3.73 and 2 at 4.02 Å)", "Se2": "1 Ge at 2.30 Å and 5 Cs at 3.51 to 3.73 Å", "Se3": "1 Ge at 2.30 Å and 5 Cs at 3.60 to 3.75 Å"}, "shortest_distances_of_other_pairs_Å": {"Ge–Ge": 3.34}, "lowest_mixture_of_other_formulas": [{"formula": "Cs4GeSe4", "space_group": "P-43n", "share_of_atoms": 0.5, "formation_energy_eV_per_atom": -1.231, "structure_is_by_analogy": true}, {"formula": "Cs2Ge2Se5", "space_group": "C2/c", "share_of_atoms": 0.5, "formation_energy_eV_per_atom": -0.845, "structure_is_from": "OQMD"}], "energy_above_that_mixture_meV_per_atom": -33}, "measured": ["Measured on Cs4Ge2Se6 (monoclinic): density 4.232 g/cm³ (single crystal, calculated from X-ray cell).", "Measured on Cs4Ge2Se6 (monoclinic): density 4.248 g/cm³ (X-ray density).", "Measured on Cs4Ge2Se6 (monoclinic): density 4.248 g/cm³ (calculated from X-ray cell)."], "notes_on_the_results": {"notes": ["Through its 4 Se, Ge shares an edge with 1 Ge. That count leaves out Cs.", "Learned potentials relaxed some other structures of this formula and put them higher, and DFT didn't calculate them, so one may still be lower. The nearest is in space group P2_1/c, and is estimated to lie about 50 meV per atom higher.", "The relaxed crystal is itself among the listed phases, one from the Materials Project, and the Materials Project or the COD lists a sample in its space group.", "No moments survive from a start with parallel spins.", "The band gap is indirect, from Γ to the zone-boundary point k = (1, 0, −0.5). The least direct gap lies at the zone-boundary point k = (1, 0, −0.5). Here k is in the reciprocal axes of the conventional cell."]}, "run_times": {"relaxation_and_ground_state": ["r²SCAN+rVV10 single point (12 atoms, 24 k-points, spin-polarised): 12 s on 4 vCPUs (AMD EPYC 9R45).", "r²SCAN+rVV10 relaxation (12 atoms, 24 k-points, 7 steps): 84 s on 4 vCPUs (AMD EPYC 7R43).", "r²SCAN+rVV10 relaxation (12 atoms, 100 k-points, 2 steps): 3 s on one H100 GPU.", "r²SCAN+rVV10 single point with band energies, 4 runs (12 atoms, 3×3×3 k-mesh): from 8 s (bands at 6 k-points) to 23 s (bands at 22 k-points) on 4 vCPUs (Intel Xeon), summing to 63 s.", "Together these used 11 vCPU-minutes and 3 s of an H100."]}}